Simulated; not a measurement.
{"formula": "MgIr2B2", "space_group": "Fddd", "property": "Bader charges", "method": {"name": "r²SCAN, with Bader's analysis of the density", "program": "our DFT code", "known_error": "In our tests on over 100 crystals, our DFT code's and VASP's mean charges of an element differed by 0.01 e in the median, and by about 0.3 e at most, in perchlorates, where our DFT code's match a calculation with all the electrons."}, "notes": ["A Bader charge is not an oxidation state: in a salt it's usually smaller, and in an alloy it also counts how the atoms share the space.", "Our own script averages the atoms' charges, and gives any maximum of the density on a bond between two like atoms of a non-metal or metalloid to those atoms.", "Electrons between the atoms, as in an electride, count as an atom's unless the density has a maximum there.", "The values leave out spin–orbit coupling."], "structure": {"origin_choice": 2, "cell": {"a": 5.241, "b": 9.266, "c": 11.28}, "sites": [["Mg", "8a", 0.125, 0.125, 0.125], ["Ir", "16g", 0.125, 0.125, 0.5009], ["B", "16f", 0.125, 0.4488, 0.125]], "relaxed_in": "r²SCAN", "starting_structure": "a calculated one, made by putting other elements into a structure from the Materials Project or the Crystallography Open Database and relaxing it with the learned potential PET-OMat"}, "values": {"mean_charges_e": {"Mg": 1.67, "Ir": -1.06, "B": 0.23}, "mean_basin_volumes_Å3": {"Mg": 6.4, "Ir": 22.6, "B": 8.5}}, "ground_state": {"method": "r²SCAN", "program": "our DFT code", "energy_above_hull_meV_per_atom": 0, "magnetic_order": "none"}, "run_times": {"this_property": ["Our DFT code, r²SCAN single point with Bader charges (10 atoms, 675 k-points): 42 s on 4 vCPUs (AMD EPYC)."]}}